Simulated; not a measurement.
{"formula": "NaCuTiS3", "space_group": "Pnma", "property": "point defect", "of": {"defect": "interstitial H"}, "method": {"name": "r²SCAN supercell at one k-point, searched from several starting structures in PBEsol, corrected for its size, and set against HSE06's band edges", "program": "VASP 6.6.1, with our DFT code for the band edges and the permittivity, and pydefect 0.10.1 for the correction", "known_error": "Hydrogen's levels were 0.07 eV from measured ones on average in eight semiconductors; formation energies were 0.5 eV off for Schottky and Frenkel pairs, nearly all in halides, and a like calculation of neutral oxygen vacancies was 0.8 eV off."}, "notes": ["H₂ is taken as no richer than at 1000 K and 1 bar, and all else is at 0 K. Steam and hydrogen's other gaseous compounds are counted only as solids at 0 K, so in a crystal that hydrogen reduces easily the true formation energy is higher.", "Only its likeliest places were calculated, so a lower one may have been missed. Only the nearest neighbours are listed, so longer bonds may be left out.", "The remaining notes are on the crystal's structure and ground state.", "r²SCAN puts Cu's and Ag's filled d levels too high, so such a compound's gap is typically 0.6 to 1.1 eV too narrow, and can close."], "caution": "Some of these results are doubtful; see the notes after them.", "values": {"host_band_gap_eV": 0.96, "stable_charges": [1, 0], "further_charges_may_be_stable": true, "transition_levels": [{"charges": "+1/0", "above_valence_band_eV": null, "below_conduction_band_eV": null}], "formation_energy_with_fermi_level_at_valence_band_top_eV": {"+1": 0.67, "0": null, "-1": 2.97}, "formation_energy_with_fermi_level_in_mid_gap_eV": 1.15, "growth_for_these_energies": {"favours_the_defect": "most", "chemical_potentials_from_elements_at_0_K_eV": {"H": -0.71}, "in_equilibrium_with": ["H₂ gas at 1000 K and 1 bar"]}}, "structure": {"cell": {"a": 12.886, "b": 3.572, "c": 9.587}, "sites": [["Na", "4c", 0.234, 0.25, 0.0421], ["Cu", "4c", 0.4885, 0.25, 0.5947], ["Ti", "4c", 0.0116, 0.25, 0.3258], ["S", "4c", 0.0948, 0.25, 0.5653], ["S", "4c", 0.3665, 0.25, 0.761], ["S", "4c", 0.401, 0.25, 0.3728]], "relaxed_in": "r²SCAN", "starting_structure": "a calculated one from the Materials Project"}, "ground_state": {"method": "r²SCAN", "program": "our DFT code", "energy_above_hull_meV_per_atom": 0, "magnetic_order": "none"}, "notes_on_the_results": {"notes": ["Charges from +1 to −1 were calculated, in a supercell of 72 atoms whose images lie 9.6 Å apart. There, at one mean-value k-point, away from Γ, VASP relaxed twelve defect structures with PBEsol, and then, with r²SCAN, the best at each charge that the defect held. A relaxation stops, often at its first step in the second functional, once it is predicted to gain under 4 meV more in the first or 8 meV in the second, and that gain is counted. One that runs out of steps may have up to 50 meV left. The size correction (after Kumagai and Oba) uses a static permittivity of 10 to 74 by axis, from our DFT code's perturbation theory with r²SCAN. That functional gives this crystal a direct gap of only 0.29 eV, so the permittivity is a rough one, from a coarse k-mesh that avoids the points of high symmetry.", "Aligned by the mean electrostatic potential, HSE06's valence-band top lies 0.42 eV below r²SCAN's, and its conduction-band bottom 0.24 eV above r²SCAN's, whose gap is 0.29 eV with the supercell's settings. Unless it is said below, a deep level stays put while those edges move, so its depth changes by that edge's shift.", "The level (+1/0) isn't settled: at a charge of 0, not every starting structure settled in the search for a distortion that traps its electron. It isn't known whether the defect can turn negative.", "At a charge of +1, it has 1 S at 1.36 Å.", "At a charge of −1 it or the atoms near it can rearrange, but the best such structure that was found misses being stable by 0.41 eV where it comes nearest: it has 1 Ti at 1.68 Å.", "These further numbers aren't settled. By r²SCAN's own states, at +1, 0 and −1, (+1/0) lies 0.11 eV inside the conduction band. A carrier in a wide orbital is counted from its band edge there, and moves with it from r²SCAN to HSE06. The energy of so spread an electron depends on the cell. At its one k-point, the perfect crystal's lowest empty level lies 0.12 eV above the conduction-band bottom.", "These numbers aren't settled, and are only for information. With the Fermi level at the valence-band top, the formation energy came out at 1.60 eV or less at a charge of 0. A bound isn't a run's energy, but that of the next charge with a weakly bound carrier added."]}, "run_times": {"this_property": ["Our DFT code, r²SCAN single point (24 atoms, 20 k-points): 12 s on 4 vCPUs (AMD EPYC).", "Our DFT code, HSE06 single point with band energies, 2 runs (24 atoms, 48 k-points): 2.6 min (bands at 1 k-point) and 3.3 min (bands at 5 k-points) on 32 vCPUs (AMD EPYC).", "Our DFT code, HSE06 single point (24 atoms, 48 k-points): 2.5 min on 32 vCPUs (AMD EPYC).", "Our DFT code, r²SCAN single point with band energies (24 atoms, 48 k-points, bands at 4 k-points): 13 s on 4 vCPUs (AMD EPYC).", "Our DFT code, r²SCAN DFPT permittivity and Born charges with their ground state (24 atoms, 24 k-points): 6.5 min on 16 vCPUs (AMD EPYC).", "Our DFT code, r²SCAN DFPT Γ-point phonons with their ground state (24 atoms, 24 k-points): 51 min on 16 vCPUs (AMD EPYC).", "pydefect, finite-size charge corrections, 18 runs: 2 to 4 s each on 4 vCPUs, summing to 64 s.", "Its runs, timed or not, include those on the perfect crystal, and any on an element, but not those behind its hull of competing phases."]}}